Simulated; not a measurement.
{"formula": "MgCdTe2", "space_group": "P-4m2", "property": "point defect", "of": {"defect": "In on Cd's site"}, "method": {"name": "DD-RSH-CAM supercell at one k-point, with the atoms held where r²SCAN+rVV10 left them after a search in PBEsol, and corrected for its size", "program": "VASP 6.6.1, with our DFT code for the band gap and the permittivities, and pydefect 0.10.1 for the correction", "known_error": "Seventeen donors' levels were 0.19 eV from measured ones on average, but the six deeper than 0.1 eV were 0.4 off and the worst 1.7."}, "notes": ["Charges from +1 to −1 were calculated, in a supercell of 48 atoms whose images lie 12.1 Å apart. There, at one mean-value k-point, away from Γ, VASP relaxed eleven defect structures with PBEsol, and then, with r²SCAN+rVV10, the best at each charge that the defect held. A relaxation stops, often at its first step in the second functional, once it is predicted to gain under 4 meV more in the first or 8 meV in the second, and that gain is counted. One that runs out of steps may have up to 50 meV left. The size correction (after Kumagai and Oba) uses a static permittivity of 8.6 to 8.7 by axis.", "VASP then ran DD-RSH-CAM on four of the defect's structures and on the perfect cell, with the atoms held. Those are the states that were stable in r²SCAN or might become so, and the hybrid hasn't tested any other charge. The valence-band top is the perfect cell's highest level, moved by r²SCAN's step from its k-point to the true top, and the gap of 2.9 eV is DD-RSH-CAM's by our DFT code. These values leave out spin–orbit coupling, which narrows the ground state's gap by 0.25 eV. DD-RSH-CAM's share of exact exchange falls from 100% at short range to 16% at long range, which is the inverse of the crystal's electronic permittivity, and is half way between at 0.4 Å.", "The remaining notes are on the crystal's structure and ground state.", "The gap in r²SCAN+rVV10 is typically 20 to 30% too narrow, by our tests.", "With spin–orbit coupling a gap in r²SCAN+rVV10 is usually too narrow, so it needn't be nearer the real one than the gap without."], "caution": "Some of these results are doubtful; see the notes after them.", "structure": {"cell": {"a": 4.589, "c": 6.454}, "sites": [["Mg", "1a", 0, 0, 0], ["Cd", "1c", 0.5, 0.5, 0.5], ["Te", "2g", 0, 0.5, 0.2445]], "relaxed_in": "r²SCAN+rVV10", "starting_structure": "a calculated one from the Materials Project"}, "values": {"host_band_gap_eV": 2.91, "stable_charges": [1, 0, -1], "transition_levels": [{"charges": "+1/0", "above_valence_band_eV": 2.4, "below_conduction_band_eV": 0.51}, {"charges": "0/-1", "above_valence_band_eV": 2.44, "below_conduction_band_eV": 0.47}]}, "ground_state": {"method": "r²SCAN+rVV10", "program": "our DFT code", "energy_above_hull_meV_per_atom": 3, "magnetic_order": "none"}, "notes_on_the_results": {"notes": ["As the Fermi level rises through the gap, the defect's charge goes from +1 to 0, then −1. (+1/0) lies 2.40 eV above the valence-band top and 0.51 eV below the conduction-band bottom. (0/−1) lies 2.44 eV above the valence-band top and 0.47 eV below the conduction-band bottom.", "Counting from the valence-band top, the study from r²SCAN+rVV10's energies, in HSE06's gap of 2.4 eV, has (+1/0) at 1.75 eV; (0/−1) unsettled at 2.28 eV. That puts (+1/0) 0.61 eV below HSE06's conduction-band bottom. That study's energy at a charge of 0 isn't plain r²SCAN's, whose self-interaction tends to spread a carrier. The trapped electron's energy is taken from its orbital, as calculated in the same structure without that carrier. Not all of that study's levels are settled.", "At a charge of +1, it has 4 Te at 2.80 Å, where Cd had 4 Te at 2.83 Å. At a charge of 0, with one unpaired electron and 64% of the atoms' spin on one In and two Te, it has 4 Te at 2.97 Å, where Cd had 4 Te at 2.83 Å. At a charge of −1, it has 3 Te at 3.04 Å, 2 Mg at 3.21 to 3.24 Å and 1 Cd at 3.29 Å, where Cd had 4 Te at 2.83 Å (of which 1 Te is now 4.41 Å away), and lies 2.0 Å off the site.", "With self-interaction taken out, the study in r²SCAN traps an electron 0.61 eV from the conduction-band bottom, at a charge of 0. Methods can differ by half an eV or more on such a carrier, even on one structure.", "At a charge of −1 it has moved so far that it is really an interstitial beside a vacancy. Only the nearest neighbours are listed, so longer bonds may be left out.", "The charge 0 is stable by only 0.02 eV, which is within this method's error, so it may not be stable at all."]}, "run_times": {"this_property": ["Our DFT code, r²SCAN DFPT permittivity and Born charges with their ground state (4 atoms, 108 k-points, further k-points of its own for the field's response): 43 s on 4 vCPUs (Intel Xeon 6975P-C).", "Our DFT code, RPA@r²SCAN dielectric matrix at one q-point with its ground state (4 atoms, 4 k-points, 1,220 empty bands, 150 eV screening cutoff): 11 s on 16 vCPUs (Intel Xeon).", "Our DFT code, DD-RSH-CAM single point (4 atoms, 64 k-points): 13 s on 16 vCPUs (Intel Xeon 6975P-C).", "Our DFT code, DD-RSH-CAM's screened stand-in single point with band energies (4 atoms, 64 k-points, bands at 1 k-point): 21 s on 16 vCPUs (AMD EPYC).", "Our DFT code, r²SCAN single point, 2 runs (4 atoms): 6 s (64 k-points) and 6 s (256 k-points) on 4 vCPUs (AMD EPYC).", "Our DFT code, r²SCAN single point with band energies, 3 runs (4 atoms): from 4 s (245 k-points, bands at 4 k-points) to 9 s (64 k-points, bands at 66 k-points) on 4 vCPUs, summing to 19 s.", "Our DFT code, HSE06 single point with band energies (4 atoms, 64 k-points, bands at 1 k-point): 11 s on 16 vCPUs (AMD EPYC).", "Our DFT code, r²SCAN DFPT Γ-point phonons, permittivity and Born charges with their ground state (4 atoms, 108 k-points, further k-points of its own for the field's response): 1.9 min on 4 vCPUs (Intel Xeon Platinum 8259CL).", "pydefect, finite-size charge corrections, 17 runs: 2 to 3 s each on 4 vCPUs, summing to 36 s.", "Its runs, timed or not, include those on the perfect crystal, and the semilocal search for the defect's structures."]}}